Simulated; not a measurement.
{"formula": "CaCN2", "space_group": "R-3m", "property": "vacancy", "of": {"defect": "N vacancy", "charge": 0}, "method": {"name": "r²SCAN supercell, relaxed in a fixed cell", "program": "dft", "known_error": "In 25 pure metals the vacancy's energy was 0.3 eV from the measured one on average and up to 1.1 eV off, and five vacancies other than O's in compounds with a gap were 0.2 to 1.1 eV too low; no alloy or metallic compound was checked, and of magnetic compounds only two oxides, whose O vacancies were 0.3 and 0.9 eV too high."}, "notes": ["It is in a supercell of 60 atoms that repeats every 10.1 Å.", "In the compound the chemical potential of N is at most its element's, and wherever it is lower, the vacancy costs less by as much.", "Only the neutral defect was calculated, though in a crystal with a gap a charged one may cost less.", "The remaining notes are on the crystal's structure and ground state.", "The gap in r²SCAN is typically 20 to 30% too narrow, by our tests."], "structure": {"cell": {"a": 3.683, "c": 14.795}, "sites": [["Ca", "3a", 0, 0, 0], ["C", "3b", 0, 0, 0.5], ["N", "6c", 0, 0, 0.417]], "relaxed_in": "r²SCAN", "starting_structure": "a measured one from the Crystallography Open Database"}, "values": {"formation_energy_with_its_atom_put_in_its_element_eV": 3.75, "the_same_with_no_atom_moved_eV": 4.23, "element_as": "N₂ molecules", "change_of_net_moment_muB": 1.0}, "ground_state": {"method": "r²SCAN", "program": "dft", "energy_above_hull_meV_per_atom": 0, "magnetic_order": "none"}, "notes_on_the_results": {"notes": ["Relaxing moves the nearest atom, C, by 0.06 Å inwards. That counts only the distance from the site, and the whole move is up to 0.50 Å. The only distance that shortens by 0.4 Å or more, to under 3.6 Å, is C–Ca, from 3.26 to 2.63 Å.", "The crystal's gap in r²SCAN is 3.99 eV, and the vacancy leaves 1.0 electrons in it, about 3.1 eV above the valence band.", "A learned potential (PET-OMat) gave DFT its first guess, and found no other low minimum by pushing the atoms around this vacancy. From the undistorted crystal, DFT reached the same energy."]}, "run_times": {"this_property": ["The learned potential PET-OMat, relaxations of a supercell with a vacancy (59 atoms, 1 defect position): 2.1 min on 16 vCPUs (AMD EPYC).", "r²SCAN relaxation in a fixed cell, 5 runs (8 k-points): from 17 s (60 atoms, 5 steps) to 2.0 min (59 atoms, spin-polarised, 13 steps) on 16 vCPUs, summing to 4.5 min.", "r²SCAN single point, 6 runs (59 atoms, spin-polarised): from 22 s to 1.8 min (both of those: 8 k-points) on 16 vCPUs (AMD EPYC), summing to 4.3 min.", "r²SCAN single point, 2 runs (4 atoms): 5 s (120 k-points) and 8 s (405 k-points) on 4 vCPUs (AMD EPYC).", "Together these used 2.9 vCPU-hours.", "Its runs, timed or not, include those on the perfect crystal, but not any shared ones behind its element's energy."]}}